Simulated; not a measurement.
{"series": "Core levels after a step on bare Ru(0001): HfL₄ dissociates at its bond to L", "what_changes": "the ligand L", "about": "These values are gathered from the members' own records, and the series may have further members that aren't given here. A pair of members is compared in the methods that have both. The methods disagree on it if two put it in opposite orders, each by more than any stated margin, and it's otherwise too close to tell if one is within that margin. Signs are counted likewise. A percentage is null where the mean size is within the margin. Agreement between methods doesn't show that they're right.", "quantities": [{"quantity": "Hf 4f7/2 binding energy from the Fermi level, in eV", "methods_and_checks": ["Plane-wave PAW DFT in VASP 6.6.1, as the difference of total energies with and without a core hole, corrected on a surface for the hole's periodic images. Each functional takes the same structure, which r²SCAN+rVV10 in our DFT code relaxed, mostly from a learned potential's proposal. Each element's binding energies are tied to one measured line, so the functionals' agreement on their size shows little, and it's their changes between members that test them. The runs have a frozen core, and on our test molecules r²SCAN's 2p shifts of Al, Si, P and S were on average 6 to 7% larger than all-electron PySCF's, by up to 0.6 eV, and some metals' were off by as large a share or more. A small shift whose initial- and final-state parts nearly cancel can be off by a larger one. A member with unlike atoms of an element gives the sort that its note names. Unless the quantity names an element, that atom can be of another element from one member to the next, as the one that binds comes first. Outside metals each face has its own zero, its vacuum level, so a change of binding energy between faces includes that of their potentials, and spectra wouldn't show it as it stands. Members can differ in their site and coverage, and their own records have the known errors."], "members": [{"member": "Cl", "note": "4f7/2 of Hf in Cl3Hf, bonded to 3 Cl, and to 3 Ru of the surface; its sort is unchecked against measurements", "r²SCAN": 15.61, "RPBE": 15.49, "PBEsol": 15.41}, {"member": "NMe₂", "note": "4f7/2 of Hf in C6H18HfN3, bonded to 3 N, and to 3 Ru of the surface; its sort is unchecked against measurements", "r²SCAN": 14.88, "RPBE": 14.8, "PBEsol": 14.7}], "agreement": {"margin": 0.1, "all methods": {"on_each_member's_sign": {"agree": 2, "disagree": 0}, "on_each_pair's_order": {"agree": 1, "disagree": 0}}, "RPBE against r²SCAN": {"on_each_member's_sign": {"agree": 2, "disagree": 0}, "on_each_pair's_order": {"agree": 1, "disagree": 0}, "mean_difference": -0.1, "mean_absolute_difference_as_percent_of_the_mean_size": 0.7, "mean_absolute_difference_in_changes_between_members_as_percent_of_their_mean_size": 5.5}, "PBEsol against r²SCAN": {"on_each_member's_sign": {"agree": 2, "disagree": 0}, "on_each_pair's_order": {"agree": 1, "disagree": 0}, "mean_difference": -0.19, "mean_absolute_difference_as_percent_of_the_mean_size": 1.2, "mean_absolute_difference_in_changes_between_members_as_percent_of_their_mean_size": 2.7}}}, {"quantity": "shift from the substrate's own line, of a surface atom that the species has changed, in eV", "methods_and_checks": ["Plane-wave PAW DFT in VASP 6.6.1, as the difference of total energies with and without a core hole, corrected on a surface for the hole's periodic images. Each functional takes the same structure, which r²SCAN+rVV10 in our DFT code relaxed, mostly from a learned potential's proposal. Each element's binding energies are tied to one measured line, so the functionals' agreement on their size shows little, and it's their changes between members that test them. The runs have a frozen core, and on our test molecules r²SCAN's 2p shifts of Al, Si, P and S were on average 6 to 7% larger than all-electron PySCF's, by up to 0.6 eV, and some metals' were off by as large a share or more. A small shift whose initial- and final-state parts nearly cancel can be off by a larger one. A member with unlike atoms of an element gives the sort that its note names. Unless the quantity names an element, that atom can be of another element from one member to the next, as the one that binds comes first. Outside metals each face has its own zero, its vacuum level, so a change of binding energy between faces includes that of their potentials, and spectra wouldn't show it as it stands. Members can differ in their site and coverage, and their own records have the known errors."], "members": [{"member": "Cl", "note": "3d5/2 of surface Ru bonded to 9 Ru, and to Cl of the species; its sort is unchecked against measurements", "r²SCAN": -0.26, "RPBE": -0.24, "PBEsol": -0.21}, {"member": "NMe₂", "note": "3d5/2 of surface Ru bonded to 9 Ru, and to N of the species; its sort is unchecked against measurements", "r²SCAN": -0.24, "RPBE": -0.23, "PBEsol": -0.2}], "agreement": {"margin": 0.1, "all methods": {"on_each_member's_sign": {"agree": 2, "disagree": 0}, "on_each_pair's_order": {"agree": 0, "disagree": 0, "too_close_to_tell": 1}}, "RPBE against r²SCAN": {"on_each_member's_sign": {"agree": 2, "disagree": 0}, "on_each_pair's_order": {"agree": 0, "disagree": 0, "too_close_to_tell": 1}, "mean_difference": 0.015, "mean_absolute_difference_as_percent_of_the_mean_size": 6.0, "mean_absolute_difference_in_changes_between_members_as_percent_of_their_mean_size": null}, "PBEsol against r²SCAN": {"on_each_member's_sign": {"agree": 2, "disagree": 0}, "on_each_pair's_order": {"agree": 0, "disagree": 0, "too_close_to_tell": 1}, "mean_difference": 0.045, "mean_absolute_difference_as_percent_of_the_mean_size": 18.0, "mean_absolute_difference_in_changes_between_members_as_percent_of_their_mean_size": null}}}]}